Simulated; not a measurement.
{"formula": "Bi3NbO7", "space_group": "C222_1", "property": "Seebeck coefficient against doping and temperature", "of": {"carriers": "holes"}, "method": {"name": "Boltzmann equation at a constant relaxation time, on r²SCAN's bands with spin–orbit coupling", "program": "The DFT code and BoltzTraP2 26.3.1"}, "notes": ["BoltzTraP2 interpolated the bands from 189 k-points that symmetry leaves distinct, and misses further points near the edges by about 1 meV.", "Each mass is that of one parabolic band with as many holes and the same conductivity or Seebeck coefficient.", "The values without an axis are for grains of all orientations side by side.", "While one sign of carrier conducts, the coefficient depends on how the relaxation time changes with energy, and not on its length. The second set of values has scattering in proportion to the density of states, which in doped crystals missed measurements by more, nearly always falling short, and sometimes had the wrong sign.", "Doping only moves the Fermi level in the static crystal's bands, which is crude at 10²¹ per cm³. Phonon drag and polarons are left out, and whether the crystal can be so doped or so heated isn't calculated.", "The remaining notes are on the crystal's structure and ground state.", "With spin–orbit coupling a gap in r²SCAN is usually too narrow, so it needn't be nearer the real one than the gap without."], "caution": "Some of these results are doubtful; see the notes after them.", "values": {"net_doping_per_cm3": [1e+18, 1e+19, 1e+20, 1e+21], "seebeck_coefficient_microvolt_per_K": {"300 K": [694, 496, 302, 123], "600 K": [765, 567, 369, 173], "900 K": [797, 599, 401, 202]}, "seebeck_coefficient_with_scattering_by_density_of_states_microvolt_per_K": {"300 K": [606, 409, 218, 72], "600 K": [718, 520, 324, 141], "900 K": [771, 573, 375, 184]}, "seebeck_coefficient_by_axis_microvolt_per_K": {"a": {"300 K": [690, 492, 296, 112], "600 K": [758, 559, 361, 165], "900 K": [793, 594, 396, 198]}, "b": {"300 K": [700, 502, 308, 131], "600 K": [770, 572, 374, 177], "900 K": [799, 600, 402, 202]}, "c": {"300 K": [696, 498, 304, 134], "600 K": [774, 575, 377, 182], "900 K": [805, 606, 408, 209]}}, "conductivity_over_relaxation_time_1e18_per_ohm_m_s": {"300 K": [0.011, 0.11, 1.1, 8.6], "600 K": [0.0071, 0.071, 0.7, 6.1], "900 K": [0.0052, 0.052, 0.52, 4.7]}, "conductivity_over_relaxation_time_by_axis_1e18_per_ohm_m_s": {"a": {"300 K": [0.016, 0.16, 1.5, 12], "600 K": [0.0095, 0.095, 0.93, 8.0], "900 K": [0.0068, 0.067, 0.67, 6.0]}, "b": {"300 K": [0.011, 0.11, 1.1, 9.0], "600 K": [0.0075, 0.074, 0.74, 6.6], "900 K": [0.0056, 0.056, 0.55, 5.0]}, "c": {"300 K": [0.0066, 0.065, 0.63, 5.0], "600 K": [0.0043, 0.043, 0.43, 3.8], "900 K": [0.0033, 0.033, 0.33, 3.0]}}, "fermi_level_below_the_valence_band_top_eV": {"300 K": [-0.14, -0.08, -0.02, 0.05], "600 K": [-0.36, -0.24, -0.12, 0.01], "900 K": [-0.59, -0.41, -0.23, -0.04]}, "conductivity_mass_in_electron_masses": {"300 K": [2.5, 2.5, 2.6, 3.3], "600 K": [4.0, 4.0, 4.0, 4.6], "900 K": [5.4, 5.4, 5.5, 6.0]}, "seebeck_mass_in_electron_masses": {"300 K": [4.7, 4.7, 4.8, 4.7], "600 K": [4.1, 4.1, 4.1, 3.8], "900 K": [3.5, 3.5, 3.5, 3.3]}, "highest_power_factor_over_relaxation_time_1e10_W_per_m_K2_s": {"300 K": 15, "600 K": 19, "900 K": 19}, "doping_at_that_power_factor_per_cm3": {"300 K": 5e+20, "600 K": 8e+20, "900 K": 1e+21}, "seebeck_coefficient_at_that_power_factor_microvolt_per_K": {"300 K": 171, "600 K": 192, "900 K": 202}, "gap_of_these_bands_eV": 2.19}, "structure": {"cell": {"a": 7.881, "b": 10.914, "c": 7.612}, "sites": [["Bi", "4a", 0.049, 0, 0], ["Bi", "8c", 0.2381, 0.2564, 0.7586], ["Nb", "4a", 0.5067, 0, 0], ["O", "4b", 0, 0.1354, 0.25], ["O", "4b", 0, 0.5543, 0.25], ["O", "4b", 0, 0.8622, 0.25], ["O", "8c", 0.1601, 0.3701, 0.0537], ["O", "8c", 0.2039, 0.3849, 0.4616]], "relaxed_in": "r²SCAN", "starting_structure": "a calculated one from the Alexandria database"}, "ground_state": {"method": "r²SCAN", "program": "dft", "energy_above_hull_meV_per_atom": 17, "magnetic_order": "none"}, "notes_on_the_results": {"notes": ["The bands have a gap of 2.19 eV, against a gap of 2.34 eV without spin–orbit coupling.", "Within 0.3 eV of their top, the valence bands have maxima at the zone-boundary point k = (0.5, 0.5, 0) (2 valleys), at a point near k = (0, 0.3, 0) (2 valleys, 0.01 eV lower), at the zone-boundary point k = (0, 0, 0.5) (one valley, 0.07 eV lower) and at a point near k = (0, 0.3, 0.29) (4 valleys, in one spin–orbit branch, 0.30 eV lower). Here k is in the reciprocal axes of the conventional cell. Valleys with a barrier of under 15 meV between them count as one. Where the coupling parts the spins, a valley that is named for a point may lie beside it.", "The highest power factor is sought among the dopings of 10¹⁷ to 10²¹ per cm³ that give the coefficient the carriers' own sign, and leave the Fermi level within 0.5 eV of the gap. At 900 K it is still rising at one of those limits.", "The remaining notes are on the crystal's structure and ground state.", "The crystal lies 17 meV per atom above another structure of this formula, one built by analogy with a form of Sm₃NbO₇, in space group P-1.", "Without spin–orbit coupling, a wide gap in r²SCAN of an oxide of Bi is typically within about 10% of the measured edge of absorption."], "on_the_method": {"known_error": "In our only tests with gaps over 1 eV in r²SCAN, on three oxides and TiCoSb, whose gaps reach 2.2 eV, it fell short of all 14 measured coefficients, typically by a third."}}, "run_times": {"this_property": ["r²SCAN+SOC single point with band energies, 3 runs (22 atoms, 36 k-points): from 56 s (bands at 32 k-points) to 2.4 min (bands at 131 k-points) on 16 vCPUs (AMD EPYC), summing to 4.8 min.", "BoltzTraP2, band interpolation and Boltzmann transport (22 atoms, 24 bands, 189 irreducible k-points): 4 s on 4 vCPUs (AMD EPYC).", "BoltzTraP2, band interpolation and search for valleys (22 atoms, 24 bands, 189 irreducible k-points): 2 s on 4 vCPUs (AMD EPYC).", "Together these used 77 vCPU-minutes."]}}